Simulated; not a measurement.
{"formula": "Li4TiSe4", "space_group": "I-42m", "property": "relaxed structure and formation energy", "method": {"name": "r²SCAN", "program": "dft", "known_error": "On compounds other than oxides and halides in our tests, it missed measured formation enthalpies by 0.06 eV per atom and volumes by 1.6% on average. Its competing phases and elements may have used any of our builds. Put on one zero, their energies agreed within 0.13 meV per atom in nine of ten, but about one magnetic run in fifty ended in another state."}, "notes": ["A learned potential took the relaxation's first steps, and DFT finished it. No distortion of lower symmetry was looked for, except any that an order of spins or orbitals brings, so the crystal may be unstable against one.", "The hull is built from a list of measured and predicted phases of these elements, in the same method. Most of those were relaxed by a learned potential and then loosely by DFT, which in a few left the potential's cell as it was.", "In our tests the cohesive energies of 22 transition metals missed by 0.4 eV per atom on average, and a compound carries its elements' errors in proportion.", "A label such as Li1 counts that element's sites, in the structure's order.", "The formation energy is relative to bcc Li, ω-Ti (lower in r²SCAN than its usual form) and trigonal Se.", "Our list of phases has no other structure of this formula, so none was compared.", "The gap in r²SCAN is typically 20 to 30% too narrow, by our tests."], "structure": {"cell": {"a": 6.129, "c": 11.284}, "sites": [["Li", "4c", 0, 0.5, 0], ["Li", "4e", 0, 0, 0.2793], ["Ti", "2a", 0, 0, 0], ["Se", "8i", 0.2232, 0.2232, 0.1222]], "relaxed_in": "r²SCAN", "before_relaxation": {"source": "a calculated one, made by putting other elements into a structure from the Materials Project or the Crystallography Open Database and relaxing it with the learned potential PET-OMat", "space_group": "I-42m", "cell": {"a": 6.171, "c": 11.309}, "sites": [["Li", "4c", 0, 0.5, 0], ["Li", "4e", 0, 0, 0.2778], ["Ti", "2a", 0, 0, 0], ["Se", "8i", 0.2239, 0.2239, 0.1219]]}}, "values": {"formation_energy_eV_per_atom": -1.366, "energy_above_hull_meV_per_atom": 20, "cohesive_energy_eV_per_atom": 3.71, "band_gap_eV": 2.33, "gap_is_direct": false, "least_direct_gap_eV": 2.71, "density_g_per_cm3": 3.07, "volume_Å3_per_atom": 23.55, "magnetic_order": "none", "dimensions_of_bonding": 3, "is_polar": false, "nearest_neighbours_Å": {"Ti–Se": 2.38, "Li–Se": 2.58}, "neighbours": {"Li1": "4 Se at 2.58 Å and 2 Ti at 3.06 Å [LiSe₄ tetrahedron, angles 98 to 116°]", "Li2": "4 Se (2 at 2.62 and 2 at 2.64 Å) [LiSe₄, with angles of 95, 106 and 130°]", "Ti": "4 Se at 2.38 Å and 6 Li (4 at 3.06 and 2 at 3.15 Å) [TiSe₄ tetrahedron]", "Se": "1 Ti at 2.38 Å and 4 Li (2 at 2.58, 1 at 2.62 and 1 at 2.64 Å)"}, "shortest_distances_of_other_pairs_Å": {"Li–Li": 3.95}, "lowest_mixture_of_other_formulas": [{"formula": "Li2TiSe3", "space_group": "C2/m", "share_of_atoms": 0.667, "formation_energy_eV_per_atom": -1.364, "structure_is_from": "Alexandria"}, {"formula": "Li2Se", "space_group": "Fm-3m", "share_of_atoms": 0.333, "formation_energy_eV_per_atom": -1.429, "structure_is_from": "the Materials Project"}], "energy_above_that_mixture_meV_per_atom": 20}, "notes_on_the_results": {"notes": ["Through its 4 Se, Li1 shares edges with 2 Ti, and corners with 12 Li (Li–Se–Li 98 to 115°). Through its 4 Se, Li2 shares an edge with 1 Ti, and corners with 12 Li (Li–Se–Li 98 to 115°) and 2 Ti. Through its 4 Se, Ti shares edges with 6 Li, and corners with 4 Li.", "The relaxed crystal is itself among the listed phases, one from Alexandria.", "No moments survive from a start with parallel spins.", "The band gap is indirect, from the zone-boundary point k = (0.5, 0.5, 0) to the zone-boundary point k = (0, 0, 1). The least direct gap lies at a point near k = (0.47, 0.47, 0). Here k is in the reciprocal axes of the conventional cell."]}, "run_times": {"relaxation_and_ground_state": ["r²SCAN single point, 2 runs (9 atoms): 8 s (200 k-points) and 23 s (75 k-points, spin-polarised) on 4 vCPUs (Intel Xeon).", "r²SCAN relaxation (9 atoms, 75 k-points, 5 steps): 20 s on 4 vCPUs (Intel Xeon).", "r²SCAN single point with band energies, 3 runs (9 atoms, 75 k-points): from 11 s (bands at 50 k-points) to 19 s (bands at 15 k-points) on 4 vCPUs (Intel Xeon), summing to 44 s.", "Together these used 6.3 vCPU-minutes."]}}